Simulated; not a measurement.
{"formula": "Co6ZnGa5", "space_group": "Cmmm", "property": "plasma frequency and Fermi velocity", "method": {"name": "r²SCAN", "program": "The DFT code and BoltzTraP2 26.3.1", "known_error": "In our tests on 28 metals, its plasma frequencies missed the measured ones by 13% in the median and were mostly too high, most of all in the magnets Fe and FeSn, at 1.7 and 2.6 times the measured."}, "notes": ["BoltzTraP2 interpolated the bands from 6016 irreducible k-points. The sums over the Fermi surface are at 300 K, without spin–orbit coupling. The plasma frequency is Drude's, unscreened. All electrons are taken to have one mean free path λ, which isn't calculated. Correlations that make electrons heavier are left out.", "These are the figures of the magnetic order that is given, and can change much with that order.", "The remaining notes are on the crystal's structure and ground state.", "r²SCAN puts the magnetic metals Cr, Fe and Co too low in energy beside many of their compounds, so one that has been made can seem unstable, most of all where that element is among its competing phases.", "r²SCAN can give a metal moments that are too large, or that the real one lacks, and can choose the wrong order."], "structure": {"cell": {"a": 3.984, "b": 11.957, "c": 5.876}, "sites": [["Co", "4k", 0, 0, 0.2551], ["Co", "8n", 0, 0.3317, 0.2506], ["Zn", "2b", 0.5, 0, 0], ["Ga", "2c", 0.5, 0, 0.5], ["Ga", "4i", 0, 0.1636, 0], ["Ga", "4j", 0, 0.1669, 0.5]], "relaxed_in": "r²SCAN", "starting_structure": "a calculated one from the Alexandria database"}, "values": {"plasma_frequency_eV": 4.06, "rms_fermi_velocity_1e5_m_per_s": 5.48, "resistivity_times_mean_free_path_1e-16_ohm_m2": 17.0, "lowest_plasma_frequency_eV": 3.83, "highest_plasma_frequency_eV": 4.22, "resistivity_times_mean_free_path_along_best_axis_1e-16_ohm_m2": 15.5, "resistivity_times_mean_free_path_along_worst_axis_1e-16_ohm_m2": 18.9}, "ground_state": {"method": "r²SCAN", "program": "dft", "energy_above_hull_meV_per_atom": 4, "magnetic_order": "antiferromagnetic"}, "notes_on_the_results": {"notes": ["The plasma frequency is 4.22 eV along a, 4.13 along c and 3.83 along b, with a root mean square of 4.06. On their own k-mesh, these sums have 0.25 states per eV and atom at the Fermi level.", "The resistivity times λ is 15.5 × 10⁻¹⁶ Ω m² along a, 17.0 along c and 18.9 along b, with a harmonic mean of 17.0."]}, "run_times": {"this_property": ["r²SCAN single point with band energies, 37 runs (24 atoms, 400 k-points, spin-polarised): from 53 s (bands at 60 k-points) to 2.7 min (bands at 320 k-points) on 16 vCPUs (AMD EPYC), summing to 77 min.", "BoltzTraP2, band interpolation and Boltzmann transport, 5 runs (24 atoms, 24 bands): from 9 s (60 irreducible k-points) to 43 s (2,244 irreducible k-points) on 4 vCPUs (AMD EPYC), summing to 84 s.", "BoltzTraP2, band interpolation and Boltzmann transport (24 atoms, 24 bands, 6,016 irreducible k-points): 3.0 min on 32 vCPUs (AMD EPYC).", "Together these used 22 vCPU-hours."]}}